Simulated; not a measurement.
{"formula": "Li2YbPuF8", "space_group": "I-4", "property": "magnetic ground state among collinear orders", "method": {"name": "r²SCAN", "program": "dft", "known_error": "On compounds of Ce, Yb and the actinides in our tests, it told rightly whether a magnet has a net moment or is an antiferromagnet in 29 of 41, and gave moments to 30 of 43 that have no magnetic order."}, "notes": ["The moments are spins alone, and a site's is that within a sphere whose radius is about 0.4 of its atom's shortest bond.", "The values with spin–orbit coupling rest on a further run, with no atom moved and the spins started along c. All the others leave it out. A small change in an actinide's spin doesn't show that the coupling matters little.", "The polarisation is averaged over about 0.1 eV.", "r²SCAN binds trivalent Yb too weakly, by about 0.6 eV for each Yb atom beyond its usual error, and divalent YbCl₂ by 0.4, in our tests against measurement. It also puts Yb's filled 4f levels too high, which narrows the gap of a compound of divalent Yb or closes it.", "A partly filled 5f shell has several states in r²SCAN, and a calculation can end in one that is up to 0.1 eV per atom above the lowest, with another gap and another ranking of the magnetic orders.", "The moments on plutonium are the spins alone, without the orbital moment, which opposes the spin and is usually as large or larger. The real moments on plutonium, and their order, may be quite different, or they may vanish. With five 5f electrons plutonium's real moment is about 1 μB at most, and with six it is zero, so a larger spin here doesn't mean a larger real moment.", "r²SCAN can give a metal moments that are too large, or that the real one lacks, and can choose the wrong order."], "caution": "Some of these results are doubtful; see the notes after them.", "structure": {"cell": {"a": 5.202, "c": 10.974}, "sites": [["Li", "2a", 0, 0, 0], ["Li", "2c", 0, 0.5, 0.25], ["Yb", "2b", 0, 0, 0.5], ["Pu", "2d", 0, 0.5, 0.75], ["F", "8g", 0.1685, 0.2743, 0.9189], ["F", "8g", 0.1591, 0.7753, 0.3347]], "relaxed_in": "r²SCAN", "starting_structure": "a calculated one from the Alexandria database"}, "values": {"magnetic_order": "ferrimagnetic", "kind_of_order_is_decided_in_this_method": false, "net_moment_μB_per_formula_unit": 4.0, "magnetisation_T": 0.31, "site_moments_μB": {"Yb": -0.68, "Pu": 4.18}, "spin_polarisation_at_fermi_level_percent": 100, "whole_band_gap_of_the_insulating_spin_eV": 3.51, "with_spin_orbit": {"sizes_of_spin_moments_μB": {"Yb": 0.55, "Pu": 4.0}, "net_spin_moment_μB_per_formula_unit": 3.94}, "without_it_on_the_same_k_points": {"sizes_of_spin_moments_μB": {"Yb": 0.68, "Pu": 4.18}, "net_spin_moment_μB_per_formula_unit": 4.0}}, "ground_state": {"method": "r²SCAN", "program": "dft", "energy_above_hull_meV_per_atom": 0}, "notes_on_the_results": {"notes": ["By their coarse meshes of k-points, the list's energies can be several meV off.", "The magnetic order is undecided, since the runs disagree on how the lowest states rank. One of them has a net moment of 4.7 μB per formula unit, and the values are for another. Spins are opposed in all of the Pu–Yb pairs at 3.78 Å and in none of the Pu–Pu pairs at 5.20 Å.", "This is the lowest state found from 11 collinear starts. The list's distances and energies, per Yb or Pu atom, are from rougher runs with fewer k-points, on the structure relaxed from parallel spins. With the two compared states relaxed and with the full k-points, this state lies 566 meV per Yb or Pu atom below parallel spins. The order that is lowest in the list has no final run to set against this one, so the pattern of the opposed spins is in doubt. The list leaves out further states, from −82 up.", "This order would keep the crystal's symmetry, but gains by a distortion that changes it, to which another order led.", "A distortion to a lower symmetry strains the crystal by up to 0.3% and shifts atoms by up to 0.03 Å, which is averaged out in the structure that is given. Before that averaging, half of Pu has 8 F at 2.31 to 2.40 Å and half has 8 F at 2.32 to 2.37 Å; Yb has 8 F at 2.25 to 2.32 Å.", "In the relaxed state with parallel spins, an ion's moment is under half of its size here, so that difference isn't a coupling of the spins.", "The ground state's Fermi level lies less than 0.1 eV above a gap of about 0.8 eV, with 1 electron between them for every 12 atoms, and less than 0.1 eV below a gap of about 0.5 eV, with 1 hole between them for every 12 atoms. It is a half-metal, with its gap in the minority spin. r²SCAN puts the filled 5f levels of plutonium too high and the empty ones too low, which can close a gap, and then makes its magnetic order and spin polarisation unreliable. Such salts are usually insulators, so the real crystal may well have a gap."]}}